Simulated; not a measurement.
{"formula": "LiCa3OsO6", "space_group": "R-3c", "property": "vacancy", "of": {"defect": "Li vacancy", "charge": 0}, "method": {"name": "r²SCAN supercell, relaxed in a fixed cell", "program": "dft", "known_error": "In 25 pure metals the vacancy's energy was 0.3 eV from the measured one on average and up to 1.1 eV off, and five vacancies other than O's in compounds with a gap were 0.2 to 1.1 eV too low; no alloy or metallic compound was checked, and of magnetic compounds only two oxides, whose O vacancies were 0.3 and 0.9 eV too high."}, "notes": ["It is in an antiferromagnetic supercell of 88 atoms that repeats every 10.7 Å.", "In the compound the chemical potential of Li is at most its element's, and wherever it is lower, the vacancy costs less by as much.", "Only the neutral defect was calculated, though in a crystal with a gap a charged one may cost less.", "The values leave out spin–orbit coupling.", "The remaining notes are on the crystal's structure and ground state.", "With spin–orbit coupling a gap in r²SCAN is usually too narrow, so it needn't be nearer the real one than the gap without.", "The magnetic orders were compared without spin–orbit coupling, which is strong on Os, and can change which is lowest.", "r²SCAN can choose the wrong magnetic order, or give one to a crystal that really has none."], "caution": "Some of these results are doubtful; see the notes after them.", "structure": {"cell": {"a": 9.254, "c": 10.748}, "sites": [["Li", "6a", 0, 0, 0.25], ["Ca", "18e", 0.3542, 0, 0.25], ["Os", "6b", 0, 0, 0], ["O", "36f", 0.0288, 0.1847, 0.3937]], "relaxed_in": "r²SCAN", "starting_structure": "a measured one from the Crystallography Open Database"}, "values": {"formation_energy_with_its_atom_put_in_its_element_eV": 3.17, "the_same_with_no_atom_moved_eV": 3.63, "element_as": "bcc Li (space group Im-3m)", "change_of_net_moment_muB": null}, "ground_state": {"method": "r²SCAN", "program": "dft", "energy_above_hull_meV_per_atom": 0, "magnetic_order": "antiferromagnetic"}, "notes_on_the_results": {"notes": ["Relaxing moves the nearest atoms: 6 O by 0.10 Å outwards.", "It has no net moment in this cell, where both spins share an odd number of electrons equally, though a lone vacancy would have at least one unpaired. The crystal's gap in r²SCAN is 1.47 eV, and the vacancy leaves 1.0 empty states about 0.1 eV above the valence band.", "Many real oxides, nitrides and halides trap a hole on one or two anions beside a cation's vacancy, and a functional without exact exchange tends to spread it. So such a vacancy's empty levels may lie much deeper in the gap, and nothing here shows that it is a shallow acceptor.", "A learned potential (PET-OMat) gave DFT its first guess, and found no other low minimum by pushing the atoms around this vacancy.", "The remaining notes are on the crystal's structure and ground state.", "Without a U, the gap in r²SCAN of a compound with moments on an open d shell can be several times too narrow."]}, "run_times": {"this_property": ["The learned potential PET-OMat, relaxations of a supercell with a vacancy (87 atoms, 1 defect position): 50 s on 16 vCPUs (Intel Xeon).", "r²SCAN relaxation in a fixed cell, 2 runs (5 k-points, spin-polarised): 41 s (88 atoms, 4 steps) and 59 s (87 atoms, 5 steps) on 16 vCPUs (AMD EPYC).", "r²SCAN single point, 4 runs (spin-polarised): from 13 s (22 atoms, 108 k-points) to 82 s (87 atoms, 3×3×3 k-mesh) on 16 vCPUs (AMD EPYC), summing to 3.0 min.", "r²SCAN single point (22 atoms, 20 k-points, spin-polarised): 9 s on 4 vCPUs (AMD EPYC).", "Together these used 88 vCPU-minutes.", "Its runs, timed or not, include those on the perfect crystal, but not any shared ones behind its element's energy."]}}